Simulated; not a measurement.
{"formula": "Mn2Ga2Se5", "space_group": "P-3m1", "property": "lattice thermal conductivity", "of": {"temperature_K": 600}, "method": {"name": "the phonons' Boltzmann equation with three-phonon, four-phonon and isotope scattering but none by spins, and wave-like tunnelling between branches, on forces from r²SCAN+rVV10", "program": "The DFT code, phono3py 4.13 and FourPhonon 1.3, with our own scripts for the force constants", "known_error": "In our test of r²SCAN+rVV10 near 300 K on 14 crystals of layers or chains, and none of molecules, it was typically a factor of 1.4 from the measured value, and mostly too high. None of those was a metal or a magnet, or held hydrogen."}, "notes": ["The crystal is taken as perfectly ordered, and any mixing of its elements on one kind of site, as in a solid solution, would usually lower the conductivity, and greatly if their masses differ widely.", "The conductivity is a mean over directions, for the perfect lattice as it is at 0 K, whether or not that survives to this temperature.", "The force constants were fitted to the forces in 52 randomly displaced supercells, without the long-range forces of Born charges, for which the crystal's gap in r²SCAN+rVV10 is too narrow.", "The strongest bonds set the cubic forces' share, which says little of a loosely held atom.", "The carriers' medians are weighted by the heat that each mode carries, and that of the free path needn't be the product of the other two. These medians follow whichever modes still carry the heat, so more scattering can raise them.", "Branches are counted from the lowest at each wavevector.", "The phonons' mesh has 867 wavevectors, and a listed mode's share of the heat is that of all its equivalent wavevectors together. The modes nearest Γ also stand for the longer waves that the mesh misses, so their shares, and those of the lowest frequencies, depend on the mesh. The four-phonon rates are sampled at random, so the lifetime and share of a mode that is scattered mostly that way can be far off.", "Tunnelling between branches is in the conductivity, and is left out of the shares of the heat and of the medians.", "An element's sites are numbered in the order in which the structure lists them.", "The heat capacity and the diffusivity too are the vibrations' alone.", "Wavevectors q are in the reciprocal axes of the conventional cell.", "The remaining notes are on the crystal's structure and ground state.", "r²SCAN+rVV10 can choose the wrong magnetic order, or give one to a crystal that really has none."], "caution": "Some of these results are doubtful; see the notes after them.", "values": {"conductivity_W_per_m_K": 1.5, "conductivity_by_axis_W_per_m_K": {"a": 1.9, "b": 1.9, "c": null}, "isotopically_pure_conductivity_W_per_m_K": 1.5, "conductivity_in_100_nm_grains_W_per_m_K": 1.2, "frequency_below_which_heat_is_carried_in_100_nm_grains_cm-1": {"50%": 52, "90%": 105}, "percent_of_heat_by_the_lowest_three_branches_in_100_nm_grains": 45, "lattice_thermal_diffusivity_mm2_per_s": 0.81, "isochoric_heat_capacity_MJ_per_m3_K": 1.79, "heat_carriers": {"median_free_path_nm": 9.7, "median_speed_km_per_s": 1.9, "median_lifetime_ps": 5.1, "percent_of_heat_capacity_that_carries_half_the_heat": 1.3}, "frequency_below_which_heat_is_carried_cm-1": {"50%": 44, "90%": 97}, "percent_of_heat_by_frequency_cm-1": {"0 to 20": 12, "20 to 40": 35, "40 to 60": 17, "60 to 80": 14, "80 to 100": 13, "100 to 120": 3, "120 to 140": 1, "over 140": 5}, "percent_of_heat_by_branch": {"1": 16, "2": 19, "3": 19, "4": 4, "5": 6, "6": 6, "7 to 27": 29}, "modes_that_carry_the_most_heat": [{"branch": 3, "at": "q = (1/17, 0, 0)", "equivalent_wavevectors": 6, "frequency_cm-1": 25, "speed_km_per_s": 4.0, "lifetime_ps": 23, "percent_of_heat": 6.6}, {"branch": 3, "at": "q = (1/17, 0, 1/3)", "equivalent_wavevectors": 6, "frequency_cm-1": 26, "speed_km_per_s": 2.9, "lifetime_ps": 22, "percent_of_heat": 3.7}, {"branch": 1, "at": "q = (1/17, 0, 0)", "equivalent_wavevectors": 6, "frequency_cm-1": 11, "speed_km_per_s": 2.0, "lifetime_ps": 47, "percent_of_heat": 3.6}, {"branch": 3, "at": "q = (0, 1/17, 1/3)", "equivalent_wavevectors": 6, "frequency_cm-1": 27, "speed_km_per_s": 2.9, "lifetime_ps": 19, "percent_of_heat": 3.2}, {"branch": 2, "at": "q = (1/17, 0, 0)", "equivalent_wavevectors": 6, "frequency_cm-1": 13, "speed_km_per_s": 2.2, "lifetime_ps": 37, "percent_of_heat": 3.1}, {"branch": 2, "at": "q = (0, 1/17, 1/3)", "equivalent_wavevectors": 6, "frequency_cm-1": 20, "speed_km_per_s": 1.8, "lifetime_ps": 42, "percent_of_heat": 2.7}, {"branch": 2, "at": "q = (1/17, 1/17, 1/3)", "equivalent_wavevectors": 12, "frequency_cm-1": 26, "speed_km_per_s": 2.0, "lifetime_ps": 19, "percent_of_heat": 2.3}, {"branch": 2, "at": "q = (1/17, 0, 1/3)", "equivalent_wavevectors": 6, "frequency_cm-1": 20, "speed_km_per_s": 1.8, "lifetime_ps": 34, "percent_of_heat": 2.1}], "heat_capacity_weighted_anharmonic_linewidth_percent_of_frequency": 7.7, "cubic_forces_at_classical_thermal_displacements_percent_of_harmonic": 30, "four_phonon_percent_of_heat_carrying_phonons_scattering": 17, "tunnelling_percent_of_conductivity": 13}, "structure": {"cell": {"a": 3.856, "c": 15.985}, "sites": [["Mn", "2d", "1/3", "2/3", 0.0983], ["Ga", "2d", "1/3", "2/3", 0.6702], ["Se", "1a", 0, 0, 0], ["Se", "2d", "1/3", "2/3", 0.3979], ["Se", "2d", "1/3", "2/3", 0.8153]], "relaxed_in": "r²SCAN+rVV10", "starting_structure": "a calculated one, made by putting other elements into a structure from the Materials Project or the Crystallography Open Database and relaxing it with the learned potential PET-OMat"}, "ground_state": {"method": "r²SCAN+rVV10", "program": "dft", "energy_above_hull_meV_per_atom": 19, "magnetic_order": "antiferromagnetic"}, "notes_on_the_results": {"notes": ["The lowest value by direction isn't settled, since much of it is tunnelling between modes, which this method overestimates across weakly bound layers or chains. So only the highest counts as a value.", "The forces are those of the antiferromagnetic state that was calculated, at 0 K. Its spins then have less symmetry than the crystal, so the fit averages the force constants over their domains, and misses the harmonic forces by 2.5%. Heat that the spins carry is left out, and so is their scattering of phonons. That scattering would lower the lattice's part, above all where the spins are disordered. In our test at 300 K, MnF₂, MnO and MnTe, and NiO and Fe₂O₃ with a U, came out at 0.7 to 1.4 times their measured conductivities, but Cr₂O₃ at 3.4 times.", "The conductivity would be 20% higher without four-phonon scattering, and 2% lower in the relaxation-time approximation.", "Our own correction for the longest sound waves, which phono3py's mesh samples poorly, gives 11% of the conductivity.", "The grains' walls are taken to scatter every phonon. The conductivity in grains includes 0.20 W/(m K) of tunnelling, which was calculated again with the walls' scattering added to the modes' widths.", "Tunnelling isn't calculated again for the mean values without four-phonon scattering and with one isotope of each element, but is held at 0.20 W/(m K).", "By the fitted force constants, the lowest optical mode at Γ is 31 cm⁻¹, moving the atoms mostly perpendicular to c, with 54% of its kinetic energy on Se (48% on Se2) and 44% on Ga; and the lowest mode of the waves that double the cell, at A, is 13 cm⁻¹, moving the atoms mostly perpendicular to c, with 63% of its kinetic energy on Se (30% on Se3 and 18% on Se2), 21% on Mn and 16% on Ga. Under 40 cm⁻¹ the fit can be off by tens of cm⁻¹, and can hide a weak instability. A mode can be low because its atoms are heavy, so these shares needn't show which atom is held most loosely.", "At 600 K its phonons are strongly damped. Heat then also shifts their frequencies, which is left out, and can change the value by a third or more.", "A separate calculation of its harmonic spectrum, by frozen waves, found no imaginary mode at its own wavevectors.", "The remaining notes are on the crystal's structure and ground state.", "In its magnetic order, a distortion shifts atoms by up to 0.02 Å, which is averaged out in the structure that is given.", "Calculated moments can open a gap as narrow as this crystal's in one that is really a metal, as r²SCAN's do in TaSe₂, though a real gap may also be wider."]}, "run_times": {"this_property": ["Drawing of randomly displaced supercells: 1 s on 4 vCPUs (AMD EPYC).", "r²SCAN+rVV10 single point, 56 runs (spin-polarised): from 81 s (72 atoms, 18 k-points) to 3.5 min (90 atoms, 24 k-points) on 16 vCPUs (AMD EPYC), summing to 2.0 h.", "phono3py and FourPhonon, phonon Boltzmann transport with three-phonon scattering and randomly sampled four-phonon processes, after a fit of force constants to given forces (9 atoms, 867 three-phonon q-points): 2.5 min on 16 vCPUs (AMD EPYC).", "Together these used 32 vCPU-hours."]}}